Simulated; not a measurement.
{"material": "amorphous SiO₂/largely crystalline HfO₂ with an oxide layer of 50% Ge and 50% Y", "family": "dipole layers between amorphous silica and largely crystalline hafnia", "design": {"dopant": "Y", "codopant": "Ge", "share": 50}, "added_cations_1e14_per_cm2": {"Ge": 3.63, "Y": 3.63}, "method": "Learned potentials made this structure. NEP89 quenched the two films, and PET-MAD relaxed them, and then, with every mass set to 25 u, melted the middle of the stack at 5000 K, held it at 3200 K for 4.5 ps, cooled it to 1400 K in 9 ps and then to 100 K, and relaxed it. r²SCAN at 500 eV (PAW, Γ point, dipole correction) then relaxed it for up to 12 steps, towards 0.12 eV/Å. Atoms tagged 0 stayed where the potentials put them, and those tagged 2 moved as one body. The undoped stacks' and crystalline oxides' values were calculated beforehand in the DFT code, with the same PAW files. A threshold shift is the vacuum step of a blank, which is the same stack with a layer of HfO₂, less this stack's.", "check_against_measurements": "This method missed its check: for six elements, differences between mean shifts were 0.32 V off, where 0.25 was allowed and predicting no change gives 0.44. That supports a large change's direction, and not its size. The other quantities are unchecked. No measured shift was compared for Ge. Measured with Y alone, in other stacks: −0.14 V for 0.1 nm of its oxide, and −0.22 V for 0.7 nm (Zheng et al., IEEE Transactions on Electron Devices, 2022).", "limits": "There is no silicon channel, gate metal or fixed charge, and the layer was put at the interface by hand. The potentials have no explicit long-range electrostatics. PET-MAD's energies favour large dipoles more than r²SCAN's do, so it probably exaggerates differences between layers. The slab's free faces can set its gap. The melt's height is fixed by an assumed volume for each oxide, which the added thickness mostly repeats.", "note": "This is one small glass. Its step scatters from glass to glass by 0.6 to 1.2 V, depending on the layer, so only the mean of many is a prediction. A state's shares are as the DFT code divides it among the atoms, and another division would give other shares.", "zero_of_the_shifts": "The blank only adds HfO₂ to HfO₂, which should shift nothing, yet its vacuum step lies 0.26 ± 0.05 V from that of the stack with no layer, for an unknown cause. So the zero of these shifts is unsure by about that much, and those from the blank were mostly more negative than the measured ones. This layer's mean shift is negative from the blank and positive from the stack with no layer, so the calculation doesn't show which way it moves a threshold.", "threshold_shift_of_all_cells_V": {"mean": -0.162, "standard_error": 0.073, "cells": 127, "mean_from_the_stack_with_no_layer": 0.098}, "r2SCAN": {"vacuum_step_hafnia_less_silica_eV": -0.696, "slab_gap_eV": 4.047, "highest_filled_state_shares": {"O": 0.94, "Si": 0.01, "Hf": 0.01, "Y": 0.03, "Ge": 0.0}, "lowest_empty_state_shares": {"O": 0.63, "Si": 0.13, "Hf": 0.02, "Y": 0.02, "Ge": 0.2}, "threshold_shift_V": -0.311, "largest_force_left_eV_per_angstrom": 0.077, "dopants": {"Ge": {"effective_coordination_number": 3.96, "oxygen_bond_angstrom": 1.771, "share_of_its_oxygens_on_Si": 0.29, "share_of_its_oxygens_on_Hf": 0.5}, "Y": {"effective_coordination_number": 5.43, "oxygen_bond_angstrom": 2.299, "share_of_its_oxygens_on_Si": 0.5, "share_of_its_oxygens_on_Hf": 0.56}}, "Si_O_Si_bridges": 41, "oxygens_on_one_Si": 14, "O_O_bonds": 0}, "structure_from_the_learned_potentials": {"cell_angstrom": [10.5, 10.5, 29.0], "elements": "O Si O Si O O O O O O Si O Si O O O O Si O Si O O O Si O O Si O O O O Si Si Si O O Si O Si O O O O O O O Si Si Si O Si O Si Si O Si O O O O Si O Si Si O O O O O O Si O O Hf O O Hf Hf Hf Hf O Hf O O Hf O Hf Hf Hf Hf O Hf O O O Hf O O Hf Hf O O O O O O O O O O O Hf Hf O O O O O Hf O Hf Hf O Hf Hf O O O Hf O O O O O O O Hf O O O O O O O O O Y Y O Ge Y O O Y O Ge O O O O O Ge O O O Ge", "tags": "0111001110100100101001000110011000001110001100011101000001111011111110112112122221121222211112211221122221221212112122212112111222211211111212111111111111111111111111", "positions_angstrom": [[3.092, 1.121, 7.527], [1.578, 10.19, 13.016], [5.331, 5.958, 9.765], [6.471, 10.279, 10.346], [2.183, 6.984, 5.735], [3.866, 6.94, 7.776], [1.568, 2.334, 9.367], [9.655, 8.045, 10.124], [3.14, 1.659, 11.293], [9.058, 6.115, 8.445], [3.31, 0.032, 10.802], [5.565, 9.463, 7.368], [1.804, 0.98, 8.492], [0.382, 5.776, 10.439], [3.583, 2.873, 5.713], [0.832, 9.074, 6.374], [9.348, 1.396, 10.09], [8.568, 6.41, 6.934], [2.3, 10.335, 9.555], [7.041, 9.083, 7.93], [3.903, 4.361, 8.01], [1.374, 9.11, 14.161], [1.005, 6.893, 8.047], [4.42, 4.039, 6.495], [9.868, 6.897, 6.045], [7.388, 6.812, 11.274], [6.917, 3.511, 12.134], [9.535, 0.22, 5.366], [8.294, 2.97, 7.995], [0.485, 2.439, 11.8], [4.884, 10.316, 10.612], [8.001, 0.454, 5.899], [0.483, 0.132, 6.101], [3.167, 1.306, 5.922], [6.786, 10.088, 5.161], [8.024, 4.979, 6.312], [1.856, 5.679, 11.173], [5.846, 4.711, 11.978], [9.134, 4.511, 14.256], [7.524, 7.674, 7.176], [7.779, 2.079, 5.72], [0.487, 0.898, 7.547], [6.826, 8.933, 9.48], [9.266, 3.252, 15.273], [7.997, 10.326, 7.428], [5.934, 3.531, 6.702], [3.774, 6.914, 6.132], [8.058, 2.244, 9.501], [1.825, 2.675, 10.912], [2.869, 9.717, 12.099], [7.532, 3.424, 6.644], [4.975, 6.964, 12.434], [3.947, 5.738, 8.883], [5.308, 9.598, 5.771], [4.627, 8.132, 5.42], [0.841, 7.464, 6.523], [4.285, 0.281, 5.354], [6.835, 1.139, 9.549], [7.483, 9.814, 11.529], [0.38, 10.403, 11.897], [9.926, 1.201, 11.613], [4.343, 5.45, 5.668], [10.31, 6.741, 9.273], [5.834, 6.228, 11.318], [7.66, 3.286, 10.688], [1.988, 6.402, 12.57], [2.321, 4.107, 11.327], [2.823, 6.108, 9.954], [8.801, 1.166, 12.763], [1.712, 0.873, 5.289], [7.809, 6.475, 16.058], [7.99, 4.122, 13.19], [3.692, 3.068, 21.833], [6.25, 8.433, 17.862], [2.886, 4.862, 20.289], [8.893, 8.315, 23.787], [4.088, 1.933, 13.315], [10.189, 3.064, 23.415], [2.278, 8.316, 22.314], [4.941, 3.064, 23.417], [6.413, 10.064, 22.025], [6.287, 4.672, 17.648], [5.261, 4.144, 19.266], [8.942, 6.563, 21.829], [8.623, 10.043, 19.589], [8.892, 1.317, 23.787], [10.189, 6.563, 23.415], [10.191, 10.063, 23.416], [7.526, 1.314, 22.311], [1.131, 7.659, 18.542], [2.262, 1.353, 20.177], [3.79, 2.98, 19.772], [9.02, 8.595, 13.035], [8.941, 10.063, 21.83], [3.644, 8.317, 23.79], [4.009, 6.523, 19.716], [6.555, 5.501, 15.664], [3.643, 4.821, 23.791], [2.277, 4.817, 22.315], [3.58, 10.19, 19.63], [5.963, 2.295, 12.658], [0.834, 4.814, 23.837], [3.643, 1.317, 23.79], [8.893, 4.816, 23.788], [1.164, 6.566, 22.026], [7.341, 7.986, 16.14], [8.943, 3.064, 21.829], [6.086, 8.313, 23.835], [6.667, 9.964, 14.054], [6.415, 3.064, 22.026], [2.457, 8.105, 20.102], [4.941, 10.063, 23.416], [8.829, 1.649, 16.466], [7.605, 8.221, 20.11], [6.085, 1.314, 23.838], [0.11, 3.064, 19.284], [1.164, 3.064, 22.028], [1.164, 10.066, 22.027], [7.528, 4.814, 22.312], [6.843, 1.425, 16.092], [2.276, 1.316, 22.316], [8.84, 6.596, 19.608], [2.287, 10.219, 18.044], [7.526, 8.315, 22.312], [1.099, 1.631, 18.331], [0.121, 6.075, 19.064], [7.944, 4.844, 20.151], [3.692, 10.065, 21.832], [4.94, 6.563, 23.415], [6.413, 6.564, 22.025], [3.693, 6.567, 21.831], [4.765, 8.603, 19.28], [4.727, 1.227, 19.378], [0.835, 8.314, 23.839], [7.358, 9.982, 18.14], [9.627, 0.886, 18.319], [8.727, 3.017, 19.62], [5.68, 6.48, 18.443], [8.1, 6.08, 17.658], [0.835, 1.314, 23.839], [7.829, 3.222, 17.811], [6.085, 4.813, 23.837], [9.996, 8.579, 19.239], [7.83, 1.332, 20.26], [1.687, 4.849, 15.888], [9.15, 0.146, 15.197], [1.122, 6.746, 14.559], [1.171, 3.036, 14.674], [4.486, 4.546, 16.577], [5.887, 0.139, 15.477], [4.545, 5.741, 14.229], [2.821, 6.267, 18.095], [4.326, 0.69, 14.842], [2.808, 9.192, 15.902], [1.126, 7.939, 16.611], [2.852, 4.733, 17.16], [2.027, 1.141, 13.663], [9.004, 5.999, 15.04], [0.114, 4.712, 13.663], [3.288, 7.196, 15.093], [5.074, 9.455, 16.555], [8.377, 10.16, 13.71], [0.619, 1.867, 16.435], [3.459, 3.581, 13.998], [2.606, 3.184, 18.064], [8.399, 8.221, 11.398]]}, "structure_after_r2SCAN": {"cell_angstrom": [10.5, 10.5, 29.0], "elements": "O Si O Si O O O O O O Si O Si O O O O Si O Si O O O Si O O Si O O O O Si Si Si O O Si O Si O O O O O O O Si Si Si O Si O Si Si O Si O O O O Si O Si Si O O O O O O Si O O Hf O O Hf Hf Hf Hf O Hf O O Hf O Hf Hf Hf Hf O Hf O O O Hf O O Hf Hf O O O O O O O O O O O Hf Hf O O O O O Hf O Hf Hf O Hf Hf O O O Hf O O O O O O O Hf O O O O O O O O O Y Y O Ge Y O O Y O Ge O O O O O Ge O O O Ge", "tags": "0111001110100100101001000110011000001110001100011101000001111011111110112112122221121222211112211221122221221212112122212112111222211211111212111111111111111111111111", "positions_angstrom": [[3.092, 1.121, 7.527], [1.602, 10.078, 12.907], [5.346, 5.942, 9.721], [6.511, 10.248, 10.341], [2.183, 6.984, 5.735], [3.866, 6.94, 7.776], [1.566, 2.331, 9.349], [9.697, 8.025, 10.088], [3.168, 1.604, 11.226], [9.058, 6.115, 8.445], [3.342, -0.022, 10.732], [5.565, 9.463, 7.368], [1.804, 0.98, 8.492], [0.384, 5.719, 10.403], [3.583, 2.873, 5.713], [0.832, 9.074, 6.374], [9.382, 1.407, 10.062], [8.568, 6.41, 6.934], [2.308, 10.304, 9.505], [7.041, 9.083, 7.93], [3.903, 4.361, 8.01], [1.382, 8.98, 14.021], [1.005, 6.893, 8.047], [4.42, 4.039, 6.495], [9.868, 6.897, 6.045], [7.437, 6.737, 11.182], [6.891, 3.475, 12.053], [9.535, 0.22, 5.366], [8.294, 2.97, 7.995], [0.539, 2.365, 11.798], [4.922, 10.298, 10.582], [8.001, 0.454, 5.899], [0.483, 0.132, 6.101], [3.167, 1.306, 5.922], [6.786, 10.088, 5.161], [8.024, 4.979, 6.312], [1.858, 5.632, 11.135], [5.819, 4.684, 11.923], [9.167, 4.425, 14.1], [7.524, 7.674, 7.176], [7.779, 2.079, 5.72], [0.487, 0.898, 7.547], [6.827, 8.896, 9.469], [9.298, 3.146, 15.086], [7.997, 10.326, 7.428], [5.934, 3.531, 6.702], [3.774, 6.914, 6.132], [8.076, 2.226, 9.479], [1.861, 2.631, 10.893], [2.907, 9.629, 12.002], [7.532, 3.424, 6.644], [5.041, 6.982, 12.365], [3.947, 5.738, 8.883], [5.308, 9.598, 5.771], [4.627, 8.132, 5.42], [0.841, 7.464, 6.523], [4.285, 0.281, 5.354], [6.878, 1.098, 9.536], [7.549, 9.759, 11.488], [0.414, 10.327, 11.782], [9.963, 1.138, 11.571], [4.343, 5.45, 5.668], [10.326, 6.714, 9.258], [5.869, 6.206, 11.263], [7.632, 3.293, 10.608], [2.042, 6.353, 12.517], [2.354, 4.069, 11.266], [2.817, 6.105, 9.932], [8.848, 1.08, 12.719], [1.712, 0.873, 5.289], [7.827, 6.352, 15.87], [7.99, 4.079, 13.068], [3.708, 2.869, 21.582], [6.326, 8.266, 17.755], [2.914, 4.662, 20.034], [8.908, 8.115, 23.536], [4.123, 1.805, 13.246], [10.205, 2.864, 23.165], [2.294, 8.116, 22.064], [4.957, 2.864, 23.166], [6.428, 9.864, 21.774], [6.331, 4.502, 17.432], [5.3, 3.915, 19.008], [8.957, 6.364, 21.579], [8.674, 9.869, 19.345], [8.908, 1.117, 23.536], [10.205, 6.364, 23.164], [10.206, 9.863, 23.165], [7.542, 1.114, 22.061], [1.146, 7.436, 18.344], [2.285, 1.163, 19.934], [3.823, 2.787, 19.53], [9.054, 8.485, 12.968], [8.957, 9.863, 21.579], [3.659, 8.117, 23.54], [4.038, 6.341, 19.49], [6.605, 5.361, 15.447], [3.658, 4.621, 23.54], [2.292, 4.618, 22.065], [3.604, 10.011, 19.394], [5.976, 2.225, 12.549], [0.849, 4.615, 23.587], [3.658, 1.118, 23.539], [8.908, 4.616, 23.537], [1.18, 6.366, 21.776], [7.368, 7.858, 15.982], [8.959, 2.865, 21.578], [6.102, 8.114, 23.584], [6.666, 9.85, 13.931], [6.43, 2.864, 21.776], [2.466, 7.923, 19.871], [4.956, 9.864, 23.166], [8.865, 1.533, 16.3], [7.589, 8.04, 19.804], [6.101, 1.114, 23.587], [0.162, 2.876, 19.073], [1.179, 2.865, 21.777], [1.18, 9.866, 21.776], [7.543, 4.614, 22.061], [6.865, 1.33, 15.911], [2.292, 1.116, 22.065], [8.872, 6.402, 19.387], [2.333, 10.086, 17.798], [7.542, 8.115, 22.061], [1.146, 1.461, 18.088], [0.121, 5.845, 18.793], [7.963, 4.65, 19.907], [3.708, 9.866, 21.581], [4.956, 6.364, 23.165], [6.429, 6.364, 21.774], [3.708, 6.367, 21.58], [4.784, 8.409, 19.091], [4.766, 1.027, 19.186], [0.85, 8.115, 23.588], [7.418, 9.858, 17.894], [9.698, 0.697, 18.105], [8.783, 2.828, 19.408], [5.708, 6.282, 18.254], [8.112, 5.916, 17.455], [0.85, 1.114, 23.589], [7.901, 3.061, 17.595], [6.101, 4.613, 23.587], [10.028, 8.356, 19.077], [7.872, 1.14, 20.016], [1.701, 4.721, 15.703], [9.17, -0.029, 15.103], [1.105, 6.65, 14.468], [1.172, 2.936, 14.484], [4.528, 4.421, 16.352], [5.915, -0.001, 15.388], [4.562, 5.664, 14.094], [2.852, 6.092, 17.874], [4.35, 0.556, 14.761], [2.86, 9.08, 15.738], [1.142, 7.813, 16.442], [2.893, 4.564, 16.939], [2.065, 1.009, 13.568], [9.062, 5.906, 14.889], [0.131, 4.627, 13.477], [3.312, 7.083, 14.985], [5.119, 9.305, 16.453], [8.384, 10.045, 13.62], [0.625, 1.748, 16.217], [3.476, 3.446, 13.875], [2.673, 2.993, 17.799], [8.434, 8.15, 11.345]]}, "run_times": ["melt and quench of 2 cells with the learned potential PET-MAD, 64 runs (166 atoms): 2,985 to 5,822 s each on 4 vCPUs (AMD EPYC, Intel Xeon).", "r²SCAN relaxation, 128 runs (166 atoms): 103 to 894 s each on 16 vCPUs (AMD EPYC, Intel Xeon).", "HSE06 single point, 4 runs (166 atoms): 470 to 863 s each on 16 vCPUs (AMD EPYC, Intel Xeon)."]}